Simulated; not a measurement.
{"formula": "Cr8O21", "space_group": "P-1", "property": "Bader charges", "method": {"name": "r²SCAN+U (U = 1 eV on Cr), with Bader's analysis of the density", "program": "our DFT code", "known_error": "In our tests on over 100 crystals, our DFT code's and VASP's mean charges of an element differed by 0.01 e in the median, and by about 0.3 e at most, in perchlorates, where our DFT code's match a calculation with all the electrons."}, "notes": ["Sites are numbered by element in the order of the structure's list, and are given only where an element's atoms differ by 0.05 e or more.", "A Bader charge is not an oxidation state: in a salt it's usually smaller, and in an alloy it also counts how the atoms share the space.", "Our own script averages the atoms' charges, and gives any maximum of the density on a bond between two like atoms of a non-metal or metalloid to those atoms.", "The remaining notes are on the crystal's structure and ground state.", "In our tests on oxides, the gap in r²SCAN with a U missed measured ones by 0.5 eV on average, and was about as often too wide as too narrow.", "r²SCAN+U can choose the wrong magnetic order, or give one to a crystal that really has none."], "structure": {"cell": {"a": 5.343, "b": 6.605, "c": 12.252, "alpha": 74.7, "beta": 89.04, "gamma": 77.05}, "sites": [["Cr", "2i", 0.1344, 0.3856, 0.2449], ["Cr", "2i", 0.2059, 0.166, 0.6012], ["Cr", "2i", 0.2362, 0.763, 0.0246], ["Cr", "2i", 0.3658, 0.6379, 0.5758], ["O", "1a", 0, 0, 0], ["O", "2i", 0.062, 0.7263, 0.4763], ["O", "2i", 0.1528, 0.5826, 0.703], ["O", "2i", 0.1156, 0.5503, 0.1061], ["O", "2i", 0.1485, 0.1429, 0.7288], ["O", "2i", 0.2373, 0.1447, 0.2455], ["O", "2i", 0.3353, 0.931, 0.5791], ["O", "2i", 0.3173, 0.7122, 0.9094], ["O", "2i", 0.3293, 0.4529, 0.3238], ["O", "2i", 0.4145, 0.3395, 0.5582], ["O", "2i", 0.4774, 0.7851, 0.087]], "relaxed_in": "r²SCAN+U (U = 1 eV on Cr)", "starting_structure": "a calculated one from the Materials Project"}, "values": {"mean_charges_e": {"Cr": 2.16, "O": -0.82}, "charges_of_unlike_sites_e": {"Cr1": 2.22, "Cr2": 2.22, "Cr3": 2.21, "Cr4": 2.0, "O1": -0.96, "O2": -0.92, "O3": -0.89, "O4": -0.94, "O5": -0.64, "O6": -0.63, "O7": -0.91, "O8": -0.65, "O9": -0.88, "O10": -1.07, "O11": -0.62}, "mean_basin_volumes_Å3": {"Cr": 7.3, "O": 16.3}}, "ground_state": {"method": "r²SCAN+U", "program": "our DFT code", "energy_above_hull_meV_per_atom": 38, "magnetic_order": "antiferromagnetic"}, "run_times": {"this_property": ["Our DFT code, r²SCAN+U single point with Bader charges (58 atoms, 72 k-points, spin-polarised): 3.7 min on 16 vCPUs (AMD EPYC)."]}}